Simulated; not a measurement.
{"formula": "La6CoNi3", "space_group": "P2_1/c", "property": "relaxed structure and formation energy", "method": {"name": "r²SCAN", "program": "dft", "known_error": "On alloys and other crystals with few anions or none in our tests, it missed measured formation enthalpies by 0.05 eV per atom and volumes by 1.5% on average. Its competing phases and elements may have used any of our builds. Put on one zero, their energies agreed within 0.13 meV per atom in nine of ten, but about one magnetic run in fifty ended in another state."}, "notes": ["A learned potential took the relaxation's first steps, and DFT finished it. No distortion of lower symmetry was looked for, except any that an order of spins or orbitals brings, so the crystal may be unstable against one.", "The hull is built from a list of measured and predicted phases of these elements, in the same method. Most of those were relaxed by a learned potential and then loosely by DFT, which in a few left the potential's cell as it was.", "In our tests the cohesive energies of 22 transition metals missed by 0.4 eV per atom on average, and a compound carries its elements' errors in proportion.", "The states at the Fermi level are averaged over about 0.1 eV.", "A label such as La1 counts that element's sites, in the structure's order.", "The formation energy is relative to double hcp La, ferromagnetic fcc Co (lower in r²SCAN than its usual form) and ferromagnetic fcc Ni.", "Our list of phases has no other structure of this formula, so none was compared.", "r²SCAN puts the magnetic metals Cr, Fe and Co too low in energy beside many of their compounds, so one that has been made can seem unstable, most of all where that element is among its competing phases. In our tests, the formation energies of CoSb, Co₂P, Zr₂Co, HfCo₂, FeGe, FeSi and Cr₃Si lay about 0.1 to 0.2 eV per atom above measured ones, but those of Pt's alloys with Cr or Fe (CrPt₃, FePt, FePt₃ and Fe₃Pt) lay about as far below."], "structure": {"cell": {"a": 6.925, "b": 7.382, "c": 12.575, "beta": 122.89}, "sites": [["La", "4e", 0.086, 0.0759, 0.2473], ["La", "4e", 0.2595, 0.6812, 0.0817], ["La", "4e", 0.3832, 0.173, 0.0737], ["Co", "2a", 0, 0, 0], ["Ni", "2d", 0.5, 0, 0.5], ["Ni", "4e", 0.2966, 0.1015, 0.7566]], "relaxed_in": "r²SCAN", "before_relaxation": {"source": "a calculated one from the Alexandria database", "space_group": "P2_1/c", "cell": {"a": 6.894, "b": 7.489, "c": 12.507, "beta": 122.41}, "sites": [["La", "4e", 0.0889, 0.0586, 0.2463], ["La", "4e", 0.2539, 0.6803, 0.082], ["La", "4e", 0.3895, 0.1741, 0.0723], ["Co", "2a", 0, 0, 0], ["Ni", "2d", 0.5, 0, 0.5], ["Ni", "4e", 0.3088, 0.1106, 0.7616]]}}, "values": {"formation_energy_eV_per_atom": -0.108, "energy_above_hull_meV_per_atom": 85, "cohesive_energy_eV_per_atom": 4.33, "band_gap_eV": 0.0, "states_at_fermi_level_per_eV_per_atom": 0.91, "unenhanced_sommerfeld_coefficient_mJ_per_K2_per_mol_of_atoms": 2.15, "density_g_per_cm3": 6.57, "volume_Å3_per_atom": 26.99, "magnetic_order": "none", "dimensions_of_bonding": 3, "is_polar": false, "nearest_neighbours_Å": {"La–Co": 2.62, "La–Ni": 2.73}, "neighbours": {"La1": "3 Ni (1 at 2.76, 1 at 2.93 and 1 at 2.96 Å), 1 Co at 2.89 Å and 11 La at 3.79 to 4.17 Å", "La2": "3 Ni (1 at 2.73, 1 at 2.94 and 1 at 3.06 Å), 1 Co at 2.80 Å and 11 La at 3.64 to 4.15 Å [1 more Ni at 3.93 Å]", "La3": "1 Co at 2.62 Å, 3 Ni (1 at 2.86, 1 at 2.90 and 1 at 3.15 Å) and 9 La at 3.64 to 4.04 Å [1 more Ni at 3.73 Å]", "Co": "6 La (2 at 2.62, 2 at 2.80 and 2 at 2.89 Å) [octahedron, uneven bonds, angles 87 to 93°]", "Ni1": "6 La (2 at 2.73, 2 at 2.86 and 2 at 2.96 Å) [octahedron, angles 85 to 95°]", "Ni2": "6 La at 2.76 to 3.15 Å [trigonal prism]"}, "shortest_distances_of_other_pairs_Å": {"Ni–Ni": 3.91}, "lowest_mixture_of_other_formulas": [{"formula": "La7Ni3", "space_group": "P6_3mc", "share_of_atoms": 0.5, "formation_energy_eV_per_atom": -0.2, "structure_is_from": "the Materials Project"}, {"formula": "LaNi", "space_group": "Cmcm", "share_of_atoms": 0.3, "formation_energy_eV_per_atom": -0.264, "structure_is_from": "the Materials Project"}, {"formula": "LaCo", "space_group": "P6_3/mmc", "share_of_atoms": 0.2, "formation_energy_eV_per_atom": -0.07, "structure_is_from": "our own calculations"}], "energy_above_that_mixture_meV_per_atom": 85}, "notes_on_the_results": {"notes": ["No lower state came from starting with parallel or opposed spins."]}, "run_times": {"relaxation_and_ground_state": ["The learned potential PET-OMat, first guess at the structure, which DFT may not use (20 atoms): 9 s on 4 vCPUs (AMD EPYC).", "r²SCAN single point, 21 runs (20 atoms): from 28 s (90 k-points, light settings) to 2.4 min (90 k-points, spin-polarised, light settings) on 16 vCPUs (Intel Xeon), summing to 22 min.", "r²SCAN relaxation (20 atoms, 72 k-points, 6 steps): 56 s on 16 vCPUs (Intel Xeon).", "r²SCAN single point with band energies (20 atoms, 90 k-points, bands at 149 k-points): 2.0 min on 16 vCPUs (Intel Xeon).", "Together these used 6.8 vCPU-hours."]}}